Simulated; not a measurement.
{"formula": "ScTaO4", "space_group": "C2/c", "property": "effective masses", "method": {"name": "r²SCAN without spin–orbit coupling or phonons, as the bare bands' conductivity masses, averaged over each edge's carriers at 300 K", "program": "The DFT code and BoltzTraP2 26.3.1", "known_error": "In our tests against HSE06 with spin–orbit coupling, r²SCAN's mean masses were 8% off for the electrons of 12 semiconductors and 13% off for the holes of nine, which were mostly too light."}, "notes": ["A carrier's mass is the harmonic mean over directions.", "The distance to the next band is the least at one k-point, among the states within 0.1 eV of the edge.", "Coordinates of k are in the reciprocal axes of the conventional cell.", "The remaining notes are on the crystal's structure and ground state.", "In a wide-gap oxide of Ti, V, Nb, Ta, Mo or W, the gap in r²SCAN is typically 0 to 15% below the measured edge of absorption, by our tests."], "structure": {"cell": {"a": 6.764, "b": 10.605, "c": 4.931, "beta": 131.73}, "sites": [["Sc", "4e", 0, 0.1337, 0.25], ["Ta", "4e", 0, 0.6047, 0.25], ["O", "8f", 0.1758, 0.2876, 0.67], ["O", "8f", 0.2486, 0.4665, 0.2367]], "relaxed_in": "r²SCAN", "starting_structure": "a calculated one from the Alexandria database"}, "values": {"electron_mass_mₑ": 1.5, "electron_masses_by_direction_mₑ": {"at 11° from c": 0.92, "at 11° from the normal to the bc plane": 1.5, "along b": 3.1}, "electron_density_of_states_mass_mₑ": 2.4, "effective_density_of_conduction_states_at_300_K_per_cm3": 9.5e+19, "conduction_bottom_at": "near k = (0.07, 0, 0.4)", "distance_to_the_next_conduction_band_eV": 0.0, "hole_mass_mₑ": 2.7, "hole_masses_by_direction_mₑ": {"at 18° from the normal to the bc plane": 1.4, "at 18° from c": 3.4, "along b": 8.5}, "hole_density_of_states_mass_mₑ": 5.4, "effective_density_of_valence_states_at_300_K_per_cm3": 3.2e+20, "valence_top_at": "near k = (0.18, 0, −0.14)", "distance_to_the_next_valence_band_eV": 0.15}, "ground_state": {"method": "r²SCAN", "program": "dft", "energy_above_hull_meV_per_atom": 52, "magnetic_order": "none"}, "notes_on_the_results": {"notes": ["The remaining notes are on the crystal's structure and ground state.", "The crystal lies 52 meV per atom above another structure of this formula, one from the Materials Project in space group P2/c."]}, "run_times": {"this_property": ["r²SCAN single point with band energies, 2 runs (12 atoms, 75 k-points): 7 s (bands at 2 k-points) and 13 s (bands at 124 k-points) on 4 vCPUs (AMD EPYC).", "r²SCAN single point with band energies, 4 runs (12 atoms, 75 k-points): from 11 s (bands at 291 k-points) to 14 s (bands at 320 k-points) on 16 vCPUs (AMD EPYC), summing to 47 s.", "BoltzTraP2, band interpolation and Boltzmann transport (12 atoms, 6 bands, 627 irreducible k-points): 10 s on 4 vCPUs (Intel Xeon).", "Together these used 15 vCPU-minutes."]}}